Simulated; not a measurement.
{"formula": "SbAsSe3", "space_group": "Pnma", "property": "lattice thermal conductivity", "of": {"temperature_K": 300}, "method": {"name": "the phonons' Boltzmann equation with three-phonon, four-phonon and isotope scattering, and wave-like tunnelling between branches, on forces from r²SCAN+rVV10", "program": "The DFT code, phono3py 4.13 and FourPhonon 1.3, with our own scripts for the force constants", "known_error": "In our tests near 300 K, some in PBEsol, crystals that were too anharmonic for this method or had imaginary modes came out at 0.3 to 4 times the measured value."}, "notes": ["Sb and As are ordered here on sites with like surroundings, over which a real sample may mix them at random. The conductivity is the ordered model's. Scattering by disorder is left out, so the disordered alloy's may be several times lower, above all where it mixes unlike masses.", "An element's sites are numbered in the order in which the structure lists them.", "Wavevectors q are in the reciprocal axes of the conventional cell.", "The values leave out spin–orbit coupling.", "The remaining notes are on the crystal's structure and ground state.", "Without spin–orbit coupling, a narrow gap in r²SCAN+rVV10 of a compound of Sb, Te, Hg or Tl can be too wide as well as too narrow."], "caution": "Some of these results are doubtful; see the notes after them.", "structure": {"cell": {"a": 9.62, "b": 3.872, "c": 13.866}, "sites": [["Sb", "4c", 0.0293, 0.25, 0.1361], ["As", "4c", 0.1468, 0.25, 0.555], ["Se", "4c", 0.1656, 0.25, 0.9725], ["Se", "4c", 0.2991, 0.25, 0.7099], ["Se", "4c", 0.5023, 0.25, 0.1199]], "relaxed_in": "r²SCAN+rVV10", "starting_structure": "a calculated one from the Alexandria database"}, "values": {"conductivity_W_per_m_K": null}, "ground_state": {"method": "r²SCAN+rVV10", "program": "dft", "energy_above_hull_meV_per_atom": 14, "magnetic_order": "none"}, "notes_on_the_results": {"notes": ["The conductivity isn't settled, since at 300 K the calculated widths of its phonons are on average 10.2% of their frequencies, and we trust this perturbation theory only up to 8%. The fitted force constants give no imaginary phonon.", "Much of the heat would pass by tunnelling between modes, which this method overestimates in a crystal of weakly bound layers, chains or molecules. The solution itself came to 0.88 W/(m K), as a mean over directions. That and the figures below may be far off, and count as no values. In our tests, crystals that were too anharmonic mostly came out at 0.4 to 0.9 times their measured conductivities, but CuI at 4 times. The force constants were fitted to the forces in 70 randomly displaced supercells, with Born charges found by perturbation theory with r²SCAN.", "By direction, the solution came to 0.80 W/(m K) along a, 1.44 along b and 0.39 along c. The lowest isn't settled, since much of it is tunnelling between modes, which this method overestimates across weakly bound layers or chains.", "The heat capacity is 1.55 MJ/(m³ K). In displacements as large as classical thermal motion's, the cubic forces are 18% of the harmonic ones. The strongest bonds set that figure, which says little of a loosely held atom. Over all the modes, most of which carry little heat, the phonons' widths are on average 10.2% of their frequencies. Four-phonon collisions make 15% of the scattering of those that carry the heat.", "Half of the heat is carried by phonons below 24 cm⁻¹, and nine tenths below 106, in a spectrum that reaches 237. Half is carried by free paths of over 15 nm, in modes that hold 0.60% of the heat capacity. Half is carried by phonons that are faster than 1.6 km/s, and half by those that live longer than 8.1 ps. These medians follow whichever modes still carry the heat, so more scattering can raise them.", "By frequency, in steps of 20 cm⁻¹ from zero, the shares of the heat are 34, 35, 9, 5, 4, 4, 2 and 1%, with 4% above 160. By branch, counted from the lowest at each wavevector, the first 6 carry 19, 22, 12, 10, 7 and 3%, and the other 54 together 26%.", "These are the 8 modes with the largest shares of the heat on this mesh of 375 wavevectors, each with its number of equivalent wavevectors, its frequency, speed and lifetime, and their joint share: branch 3 at q = (0, 1/15, 0), ×2, 22 cm⁻¹, 3.7 km/s, 21 ps, 4.0%; branch 4 at q = (0, 1/15, 1/5), ×4, 24 cm⁻¹, 3.3 km/s, 15 ps, 3.6%; branch 2 at q = (0, 1/15, 1/5), ×4, 15 cm⁻¹, 2.2 km/s, 25 ps, 2.7%; branch 2 at q = (1/5, 0, 1/5), ×4, 18 cm⁻¹, 2.0 km/s, 24 ps, 2.7%; branch 2 at q = (0, 1/15, 0), ×2, 14 cm⁻¹, 2.4 km/s, 32 ps, 2.6%; branch 2 at q = (1/5, 0, 0), ×2, 16 cm⁻¹, 2.2 km/s, 27 ps, 2.4%; branch 2 at q = (0, 0, 1/5), ×2, 7 cm⁻¹, 1.5 km/s, 92 ps, 2.2%; branch 1 at q = (1/5, 1/15, 1/5), ×8, 14 cm⁻¹, 1.7 km/s, 17 ps, 2.2%. The modes nearest Γ also stand for the longer waves that the mesh misses, so their shares, and those of the lowest frequencies, depend on the mesh. The four-phonon rates are sampled at random, so the lifetime and share of a mode that is scattered mostly that way can be far off.", "It would be 13% higher without four-phonon scattering, the same with one isotope of each element, and the same by relaxation times, which treat every collision as resisting the flow. Tunnelling between modes gives 36% of it, or 0.32 W/(m K), which is left out of the shares of the heat above. Our own correction for the longest sound waves, which phono3py's mesh samples poorly, gives 10% of the conductivity. In grains of 100 nm, whose walls scatter every phonon, it is 0.76 W/(m K), or 86% as much. That includes 0.32 W/(m K) of tunnelling, which was calculated again with the walls' scattering added to the modes' widths. Of the heat in those grains, tunnelling aside, half is carried below 30 cm⁻¹ and nine tenths below 117, and the lowest three branches carry 45%. Tunnelling isn't calculated again for the mean values without four-phonon scattering and with one isotope of each element, but is held at 0.32 W/(m K).", "By the fitted force constants, the lowest optical mode at Γ is 21 cm⁻¹, moving the atoms mostly along a, with 46% of its kinetic energy on Se (16% on Se2 and 15% on Se3), 33% on Sb and 21% on As; and the lowest mode of the waves that double the cell, at q = (0, 0, 1/2), is 15 cm⁻¹, moving the atoms mostly along a, with 49% of its kinetic energy on Se (17% on Se2 and 17% on Se3), 31% on Sb and 20% on As. Under 40 cm⁻¹ the fit can be off by tens of cm⁻¹, and can hide a weak instability. A mode can be low because its atoms are heavy, so these shares needn't show which atom is held most loosely.", "At 300 K its phonons are strongly damped. Heat then also shifts their frequencies, which is left out, and can change the value by a third or more.", "A separate calculation of its harmonic spectrum, by frozen waves, found no imaginary mode at its own wavevectors."]}, "run_times": {"this_property": ["Drawing of randomly displaced supercells: 2 s on 4 vCPUs (Intel Xeon).", "r²SCAN+rVV10 single point, 62 runs: from 39 s (60 atoms, 5 k-points) to 8.8 min (100 atoms, 4 k-points) on 4 vCPUs, summing to 2.2 h.", "r²SCAN+rVV10 single point, 6 runs: from 24 s (60 atoms, 2×2×2 k-mesh) to 67 s (100 atoms, 12 k-points) on 16 vCPUs, summing to 4.2 min.", "r²SCAN+rVV10 single point, 6 runs: from 4 s (100 atoms, 4 k-points) to 4 s (100 atoms, 2×2×2 k-mesh) on one H100 GPU, summing to 25 s.", "r²SCAN DFPT permittivity and Born charges with their ground state (20 atoms, 72 k-points, further k-points of its own for the field's response): 28 min on 4 vCPUs (Intel Xeon Platinum 8259CL).", "phono3py and FourPhonon, phonon Boltzmann transport with three-phonon scattering and randomly sampled four-phonon processes, after a fit of force constants to given forces (20 atoms, 375 three-phonon q-points): 4.4 min on 16 vCPUs (Intel Xeon).", "Together these used 13 vCPU-hours and 25 s of an H100."]}}